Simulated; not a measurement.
{"formula": "Hf3SiO8", "space_group": "P-43m", "property": "surface energy and band edges", "of": {"face": "(1 0 0)", "terminations": ["2 O, with HfSi at 0.96 Å beneath it as cut", "2 O, with 2 Hf at 0.98 Å beneath it as cut"]}, "method": {"name": "r²SCAN on a slab, with HSE06 for the band edges that are marked so", "program": "dft", "known_error": "In our tests on ten faces, ionisation energies were on average 0.4 eV off in HSE06 and 0.8 in r²SCAN, and up to 1.1 and 1.7 too low (MgO), and seven faces' affinities 0.3 and 0.4 eV off on average, and up to 0.9 and 1.2; the surface energy is untested."}, "notes": ["The band edges are the crystal's own, and leave out the face's states in the gap, which either side may hold.", "The cut breaks 24.0 Hf–O (2.06 to 2.37 Å) bonds per nm², for the two new faces together.", "The slab's two sides differ, so its energy and stress are their means, and any pair of numbers is in the order of the terminations.", "The slab is bare and stoichiometric. A learned potential (PET-OMat) chose its cut and starting positions, from which r²SCAN relaxed it, with its middle held. A reconstruction may have been missed.", "The values leave out spin–orbit coupling.", "The remaining notes are on the crystal's structure and ground state.", "The gap in r²SCAN is typically 20 to 30% too narrow, by our tests."], "values": {"mean_surface_energy_J_per_m2": 1.63, "ionisation_energy_eV": [8.03, 8.05], "electron_affinity_eV": [3.22, 3.24], "ionisation_energy_hse06_eV": [8.79, 8.82], "electron_affinity_hse06_eV": [2.76, 2.79], "filled_surface_states_above_valence_top_eV": 0.37, "empty_surface_states_below_conduction_bottom_eV": 0.32, "mean_tensile_surface_stress_averaged_over_directions_N_per_m": 6.2, "outer_atoms_move_out_from_slab_middle_A": [{"O": -0.1}, {"O": 0.04}]}, "structure": {"cell": {"a": 4.998}, "sites": [["Hf", "3c", 0, 0.5, 0.5], ["Si", "1a", 0, 0, 0], ["O", "4e", 0.193, 0.193, 0.193], ["O", "4e", 0.6957, 0.6957, 0.6957]], "relaxed_in": "r²SCAN", "starting_structure": "a calculated one from the Alexandria database", "slab": {"atoms": 60, "thickness_A": 25.0, "surface_cell": {"a": 5.0, "b": 5.0, "gamma": 90.0}}}, "ground_state": {"method": "r²SCAN", "program": "dft", "energy_above_hull_meV_per_atom": 69, "magnetic_order": "none"}, "run_times": {"this_property": ["The learned potential PET-OMat, first guess at the structure, which DFT may not use (12 atoms): 15 s on 4 vCPUs (Intel Xeon).", "The learned potential PET-OMat, screening and relaxations of candidate slabs, 3 runs (at most 128 atoms): from 2.4 min (1 face) to 5.8 min (9 faces) on 16 vCPUs, summing to 12 min.", "r²SCAN single point, 6 runs (cell with vacuum): from 19 s (72 atoms, 9 k-points) to 30 s (60 atoms, 25 k-points) on 16 vCPUs (AMD EPYC), summing to 2.3 min.", "r²SCAN single point, 6 runs: from 11 s (48 atoms, 4 k-points, cell with vacuum) to 45 s (36 atoms, 15 k-points, cell with vacuum) on 4 vCPUs (AMD EPYC), summing to 2.9 min.", "r²SCAN single point, 3 runs: from 5 s (12 atoms, 5×5×5 k-mesh) to 43 s (48 atoms, 9 k-points, cell with vacuum) on 4 vCPUs, summing to 64 s.", "r²SCAN relaxation in a fixed cell (48 atoms, 9 k-points, cell with vacuum, 6 steps): 69 s on 4 vCPUs (Intel Xeon 6975P-C).", "r²SCAN relaxation in a fixed cell, 5 runs (cell with vacuum): from 20 s (36 atoms, 16 k-points, 5 steps) to 63 s (60 atoms, 12 k-points, 9 steps) on 16 vCPUs (AMD EPYC), summing to 3.5 min.", "r²SCAN single point with band energies, 3 runs (cell with vacuum): from 31 s (72 atoms, 9 k-points, bands at 7 k-points) to 62 s (60 atoms, 15 k-points, bands at 22 k-points) on 16 vCPUs (AMD EPYC), summing to 2.4 min.", "r²SCAN single point with band energies (12 atoms, 54 k-points, bands at 1 k-point): 5 s on 4 vCPUs (AMD EPYC).", "HSE06 single point with band energies (12 atoms, 54 k-points, bands at 1 k-point): 9 s on 16 vCPUs (AMD EPYC).", "HSE06 single point, 3 runs (cell with vacuum): from 30 s (48 atoms, 4 k-points) to 54 s (36 atoms, 6 k-points) on 16 vCPUs (AMD EPYC), summing to 2.1 min.", "Together these used 6.4 vCPU-hours.", "These runs were for 3 cuts of its faces together."]}}